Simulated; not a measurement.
{"material": "amorphous Ti₅₈Mo₂₄Si₁₂W₆", "nominal_atomic_percent": {"Mo": 24.0, "Si": 12.0, "Ti": 58.0, "W": 6.0}, "how_its_cells_were_made": "The learned potential PET-MAD-S 1.6 cooled 6 melts of about 100 atoms (starting temperature 2100 to 2300 K) at 23 to 26 K/ps, with its pressure corrected to DFT's, to 45% of their starting temperature, and then to 300 K in a few ps. VASP, in r²SCAN at one k-point, without spin, then relaxed each glass's atoms and volume at 0 K. So fast a quench leaves more disorder than a real glass has, and the composition may really crystallise or unmix.", "cells": 6, "density": {"method": "The volume that VASP's r²SCAN gave after the learned potential's quench.", "known_error": "Against 31 measured amorphous metals it was 3% high on average, and its root-mean-square error in a change was 9%.", "g_per_cm3": 6.66}, "resistivity": {"method": "Calculated by the Kubo–Greenwood formula, in r²SCAN without spin, by our plane-wave PAW DFT code, at 500 eV on a shifted 3×3×3 mesh. The formula's delta function is broadened to a half-width of 0.1 eV at 1/e of its height. The cells' conductivities are averaged over the axes and then over the cells. The structure is VASP's relaxed one, with no thermal motion, so the temperature enters only by the Fermi function. Spin–orbit coupling, localisation beyond the cell, and a real sample's impurities, voids and surfaces are left out.", "known_error": "It narrowly missed our bar on 93 measured amorphous metals with under 40% of Mn, Fe and Co. It was about 10% low on average, and the root-mean-square error of the logarithm was 26% (32% among films), against 53% for one constant. By a split made afterwards, the 71 that are based on transition metals give 21% against 28%, with 83% of clearly different pairs in the right order, where our bar is 85%. All ten that measure over 300 µΩ cm came out at 0.4 to 0.7 of that. Only one of the 93 held nitrogen, and none was a boride or phosphide of an early transition metal.", "numerical_tests": "In tests on other cells, a 4×4×4 mesh moved seven resistivities by −2 to +7%. In PBEsol, 200 atoms moved three glasses' by about 1%, and raised a better conductor's by 19%. Our own sum on VASP's matrix elements agreed within 3% in three cells, in r²SCAN and PBEsol.", "cautions": ["Some of these results are doubtful; see the notes after them."], "at_300_k_microohm_cm": 167.0, "its_standard_error_over_the_cells": 3.0, "by_cell_microohm_cm": {"1": 174.0, "2": 170.0, "3": 155.0, "4": 174.0, "5": 163.0, "6": 167.0}, "at_other_broadenings_microohm_cm": {"0.05 eV": 174.0, "0.2 eV": 161.0, "0.4 eV": 153.0}, "notes_on_the_results": {"cautions": ["In cells 1, 4 and 6, the program found no broadening at which the conductivity is level at 300 K.", "Among the checked alloys that were calculated at 100 to 200 µΩ cm, one constant did as well as this method (22%), so a small difference from another such alloy may not be real."]}}, "thermal_conductivity": {"method": "The electrons' part is from the same Kubo–Greenwood sums, in r²SCAN without spin, by our plane-wave PAW DFT code. The vibrations' part is by the harmonic theory of Allen and Feldman, in r²SCAN without spin, by our plane-wave PAW DFT code. That relaxed the atoms of cells 1 and 2 again, and found the force constants by perturbation theory, at 500 eV and Γ with the levels smeared by 0.2 eV. They were interpolated to 4×4×4 wavevectors, and the theory's delta function was given a standard deviation of 0.63 to 0.64 meV. The structure is frozen at every temperature. Anharmonicity and the long free paths of sound waves are left out.", "known_error": "It failed our check on 17 totals from laboratories, with a root-mean-square error of the logarithm of 44%, against 42% for a guess from one resistivity for all. Without one paper's three Fe–Sn films, whose values are indirect, those are 27 and 39%. By a split made afterwards, the seven non-magnetic ones, all bulk glasses of Zr or Pd, give 9 and 15%, but are too few to judge by. The electrons' part has the resistivity's error. In five non-magnetic glasses the vibrations' part was 0.4 to 0.8 of what the measured total leaves after the Wiedemann–Franz law. Only room temperature was compared.", "total_at_300_k_w_per_m_k": 5.12, "electrons_part_at_300_k_w_per_m_k": 4.43, "their_lorenz_number_v2_per_k2": 2.46e-08, "vibrations_part_at_300_k_w_per_m_k": 0.69, "total_by_temperature_w_per_m_k": {"100 K": 1.97, "150 K": 2.81, "200 K": 3.59, "250 K": 4.36, "300 K": 5.12, "400 K": 6.65, "500 K": 8.22, "600 K": 9.81}}, "thermopower": {"method": "The same Kubo–Greenwood sums, in r²SCAN without spin, by our plane-wave PAW DFT code.", "known_error": "It isn't converged in the mesh or the broadening, and halving or doubling that flipped its sign in about a third of 270 alloys. In three papers' nine glasses, eight of them based on Ca or Ga, its sign was right, and its root-mean-square error was 4 µV/K, against 6 for guessing zero. It didn't follow their changes with composition.", "at_300_k_microvolt_per_k": 0.1, "its_standard_error_over_the_cells": 1.0, "at_other_broadenings_microvolt_per_k": {"0.05 eV": 1.2, "0.2 eV": 0.2}}, "density_of_states": {"method": "Our sums over the same levels, in r²SCAN without spin, by our plane-wave PAW DFT code, each broadened by exp(−x²/s²) with s = 0.15 eV, and counting both spins.", "known_error": "It wasn't checked against measurements. A measured Sommerfeld coefficient is larger than the bare one, by the electrons' coupling to vibrations and spins.", "at_the_fermi_level_per_ev_and_atom": 0.93, "bare_sommerfeld_coefficient_mj_per_k2_and_mole_of_atoms": 2.2, "by_depth_below_the_fermi_level_per_ev_and_atom": {"0.5 eV": 1.12, "1 eV": 1.18, "1.5 eV": 1.17, "2 eV": 1.05, "2.5 eV": 0.92, "3 eV": 0.83, "3.5 eV": 0.65, "4 eV": 0.46, "4.5 eV": 0.38, "5 eV": 0.28, "5.5 eV": 0.15, "6 eV": 0.05, "6.5 eV": 0.0, "7 eV": 0.0, "7.5 eV": 0.0, "8 eV": 0.03}}, "thermodynamics": {"method": "Our harmonic sums over the modes of cells 1 and 2, in r²SCAN without spin, by our plane-wave PAW DFT code, at constant volume and with no part for electrons or spins.", "known_error": "They weren't checked against measurements. They leave out anharmonicity, expansion, the glass transition and the configurational entropy.", "heat_capacity_j_per_g_k": {"100 K": 0.211, "150 K": 0.281, "200 K": 0.318, "250 K": 0.339, "300 K": 0.351, "400 K": 0.364, "500 K": 0.371, "600 K": 0.374}, "vibrational_entropy_at_300_k_j_per_k_and_mole_of_atoms": 30.3, "zero_point_energy_mev_per_atom": 36.9}, "run_times": ["r²SCAN ground state and Kubo–Greenwood sums in our DFT code, 6 runs (100 atoms): 264 to 324 s each on 16 vCPUs (AMD EPYC).", "r²SCAN relaxation, perturbation theory and Allen–Feldman sums in our DFT code, 2 runs (100 atoms): 665 to 884 s each on 16 vCPUs (AMD EPYC)."]}